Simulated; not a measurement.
{"formula": "Cd(BF4)I", "space_group": "C2/m", "property": "refractive index and optical absorption", "method": {"name": "r²SCAN+rVV10 by independent particles, moved to HSE06's gap, without excitons, local fields, phonons or spin–orbit coupling", "program": "dft", "known_error": "In our tests on 54 crystals with direct gaps over 1.2 eV, it missed the refractive index measured below the gap by 3% on average, while Abbe numbers were about a quarter too high, and absorption near the edge was often only half the measured."}, "notes": ["Local fields would lower the index and the absorption most for light polarised perpendicular to its layers. In our tests on four layered semiconductors, that index less the one within the layers was 0.2 to 0.6 too high, so a large birefringence may be half the real one, and a small one many times too small or of the wrong sign. If p, d or f levels of I form a band edge, spin–orbit coupling mixes them, which can brighten a weak or forbidden transition, though not one that parity forbids, and can shrink the spread between polarisations.", "The onsets rest on HSE06's gap, which is too narrow in such halides, and leave out excitons, which lower a real edge and so take back part of that error. In our tests on five, that gap lay from 1.5 eV under the measured edge of absorption to 0.3 above it.", "The remaining notes are on the crystal's structure and ground state.", "The gap of a halide in r²SCAN+rVV10 is typically 25 to 35% too narrow, by our tests."], "caution": "Some of these results are doubtful; see the notes after them.", "values": {"refractive_index_at_long_wavelengths": 1.69, "electronic_permittivity": 2.85, "refractive_index_at_589_nm": 1.72, "refractive_index_at_589_nm_by_polarisation": {"along b": 1.59, "at 52° from a": 1.73, "at 19° from c": 1.85}, "birefringence_at_long_wavelengths": 0.225, "birefringence_at_589_nm": 0.26, "abbe_number": 27, "onset_of_direct_absorption_at_1_per_μm_eV": 4.55, "onset_above_band_gap_eV": 0.42, "onset_of_direct_absorption_at_10_per_μm_eV": 5.07, "direct_absorption_at_589_nm_per_μm": 0, "efficiency_of_an_ideal_solar_cell_0.5_μm_thick_by_direct_absorption_percent": 0.0}, "structure": {"cell": {"a": 11.678, "b": 6.841, "c": 7.813, "beta": 123.88}, "sites": [["Cd", "4i", 0.1535, 0, 0.2158], ["B", "4i", 0.3893, 0, 0.6961], ["I", "4i", 0.0996, 0, 0.8238], ["F", "4i", 0.3659, 0, 0.4949], ["F", "4i", 0.4741, 0, 0.1566], ["F", "8j", 0.18, 0.3344, 0.2953]], "relaxed_in": "r²SCAN+rVV10", "starting_structure": "a calculated one from the Alexandria database"}, "ground_state": {"method": "r²SCAN+rVV10", "program": "dft", "energy_above_hull_meV_per_atom": 56, "magnetic_order": "none"}, "notes_on_the_results": {"notes": ["Every transition is moved up by 0.77 eV, which makes the least direct gap 4.37 eV, as in HSE06. The band gap in HSE06 is 4.13 eV, and without phonons nothing is absorbed between the two.", "The transition across r²SCAN+rVV10's least direct gap, at Γ, is weak: its Kane energy 2|p|²/m is 0.54 eV, as a mean over polarisations. The first transition at that point whose mean Kane energy is 1 eV or more lies 0.37 eV higher.", "Some polarisation reaches 1 per μm at 4.38 eV, and at 4.84 eV all of them do, a spread of 0.46 eV. The first polarisation lies along b and the last at 60° from c, 90° apart.", "Up to 11 eV, the mean ε₂, smoothed by 0.1 eV, has peaks of 3.1 at 5.9 eV, 3.4 at 7.9 eV and 3.9 at 8.6 eV.", "Spin–orbit coupling, which is left out, narrows the least direct gap by 0.20 eV, and may move the onsets by as much."]}, "run_times": {"this_property": ["HSE06 single point with band energies (14 atoms, 3×3×3 k-mesh, bands at 5 k-points): 18 s on 16 vCPUs (Intel Xeon).", "r²SCAN+rVV10 single point with independent-particle optics (14 atoms, 4×4×4 k-mesh, 120 bands, k·p interpolation between the k-points): 59 s on 4 vCPUs (Intel Xeon).", "r²SCAN+rVV10 single point with independent-particle optics (14 atoms, 4×4×4 k-mesh, 1 k-point for the optics, 28 empty bands): 35 s on 4 vCPUs (Intel Xeon).", "Together these used 11 vCPU-minutes."]}}